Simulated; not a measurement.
{"formula": "Mg2Cd2TeSe3", "space_group": "C2", "property": "doping limits", "method": {"name": "r²SCAN+rVV10 supercells of the charged native defects, at one k-point, corrected for their size, and set against HSE06's band edges", "program": "VASP 6.6.1, with our DFT code for the band edges and the permittivity, and pydefect 0.10.1 for the correction", "known_error": "Where two crystals' limits differed by 0.75 eV or more, the one with the lower value had reached the higher measured carrier density in 26 of 26 p-type pairs, mostly against three oxides, and 36 of 47 n-type ones, and in wide gaps the limits can be too hopeful by 0.7 eV or more."}, "notes": ["The limits are from vacancies of Mg, Cd, Te and Se; interstitial Mg, Cd, Te and Se; the antisites Se on Mg, Se on Cd, Te on Mg, Te on Cd, Mg on Se, Mg on Te, Cd on Se and Cd on Te. Net charges are in brackets, with any spin. With its electrons paired, each is taken at its usual charges, or, if it has none, at growing charges of both signs, up to one that is too great for it, and beyond 4 only as far as its ions' full charges lead. Unpaired electrons are tried where one of those states has a level for them. A listed state needn't be the defect's stable one anywhere in the gap, and at a high charge may include carriers that the host traps beside it. The supercell has 48 atoms, and its images lie 11.5 Å apart. There, at one mean-value k-point, away from Γ, VASP relaxed 112 defect structures with PBEsol, and then, with r²SCAN+rVV10, each defect's best at each charge that it held. A relaxation stops, often at its first step in the second functional, once it is predicted to gain under 4 meV more in the first or 8 meV in the second, and that gain is counted. One that runs out of steps may have up to 50 meV left. The size correction (after Kumagai and Oba) uses a static permittivity of 8.2 to 8.3 by axis.", "A limit is the Fermi level at which the first of these native defects costs nothing, and says nothing of whether a dopant dissolves or is shallow.", "The remaining notes are on the crystal's structure and ground state.", "The gap in r²SCAN+rVV10 is typically 20 to 30% too narrow, by our tests.", "With spin–orbit coupling a gap in r²SCAN+rVV10 is usually too narrow, so it needn't be nearer the real one than the gap without."], "values": {"host_band_gap_eV": 2.38, "p_type_limit_above_valence_band_eV": 0.14, "n_type_limit_below_conduction_band_eV": -0.3, "growth_for_these_limits": "the best for each doping"}, "structure": {"cell": {"a": 13.672, "b": 6.128, "c": 6.129, "beta": 116.44}, "sites": [["Mg", "4c", 0.132, 0, 0.3975], ["Cd", "4c", 0.128, 0.4753, 0.8691], ["Te", "2a", 0, 0.7496, 0], ["Se", "2b", 0, 0.2245, 0.5], ["Se", "4c", 0.25, 0.2359, 0.2595]], "relaxed_in": "r²SCAN+rVV10", "starting_structure": "a calculated one from the Open Quantum Materials Database"}, "ground_state": {"method": "r²SCAN+rVV10", "program": "our DFT code", "energy_above_hull_meV_per_atom": 49, "magnetic_order": "none"}, "notes_on_the_results": {"notes": ["Aligned by the mean electrostatic potential, HSE06's valence-band top lies 0.28 eV below r²SCAN+rVV10's, and its conduction-band bottom 0.14 eV above r²SCAN+rVV10's, whose gap is 1.96 eV with the supercell's settings. These values leave out spin–orbit coupling, which narrows the ground state's gap by 0.15 eV. The chemical potentials are bounded by the crystal's competing phases, calculated in our DFT code with r²SCAN+rVV10 at 0 K. Any lower form of its own formula is ignored. These energies put the crystal 49 meV per atom above its competing phases of other formulas, so it is taken as level with them, which narrows the chemical potentials' range or fixes them.", "p-type limit: 0.14 eV, counted from the valence-band top into the gap. With the Fermi level there, interstitial Mg (2+) costs nothing. By HSE06's edges that is too near the edge to tell whether p-type doping is hindered. This is with chemical potentials, counted from the elements at 0 K, of −2.53 eV for Mg, −1.03 eV for Cd, 0.00 eV for Te and −0.42 eV for Se, in equilibrium with elemental Te, solid CdSe from the Materials Project, solid CdTe from the Materials Project and solid MgSe from the Materials Project.", "In that growth, with the Fermi level at the valence-band top, the formation energies, in the order in which the donors would pin it, are −0.28 eV for interstitial Mg (2+), −0.16 eV for interstitial Cd (2+), 0.14 eV for Te on Mg (2+), 0.39 eV for Te on Cd (2+), 0.55 eV for the Te vacancy (2+), 0.59 eV for the Se vacancy (2+), 1.99 eV for Cd on Se (4+), 2.13 eV for Mg on Te (4+), 2.18 eV for Mg on Se (4+), 1.10 eV for Se on Mg (2+), 2.26 eV for Cd on Te (4+), 0.62 eV for Te on Mg (+, spin 1/2), 1.96 eV for Cd on Se (3+, spin 1/2), 1.99 eV for Cd on Te (3+, spin 1/2), 1.36 eV for Se on Cd (2+), 0.82 eV for Te on Cd (+, spin 1/2), 2.50 eV for Mg on Te (3+, spin 1/2), 2.73 eV for Mg on Se (3+, spin 1/2), 1.84 eV for Cd on Te (2+), 1.89 eV for Cd on Se (2+), 2.70 eV for Mg on Te (2+), 2.79 eV for Mg on Se (2+), 1.40 eV for Se on Mg (+, spin 1/2), 1.57 eV for Se on Cd (+, spin 1/2), 1.73 eV for interstitial Cd (+, spin 1/2), 3.24 eV for Cd on Te (+, spin 1/2), 3.36 eV for Cd on Se (+, spin 1/2) and 4.19 eV for Mg on Se (+, spin 1/2). Where a defect costs more at a greater charge, by these energies it never takes that charge with the Fermi level in the gap. Interstitial Mg (2+) has 3 Se at 2.55 Å and 1 Te at 2.73 Å.", "n-type limit: −0.30 eV, counted from the conduction-band bottom into the gap, and so inside the band. Only with the Fermi level there would the Mg vacancy (2−) cost nothing. By HSE06's edges that is too near the edge to tell whether n-type doping is hindered. This is with chemical potentials, counted from the elements at 0 K, of −1.49 eV for Mg, 0.00 eV for Cd, −1.03 eV for Te and −1.45 eV for Se, in equilibrium with elemental Cd, solid CdSe from the Materials Project, solid CdTe from the Materials Project and solid MgSe from the Materials Project.", "In that growth, with the Fermi level at the conduction-band bottom, the formation energies, in the order in which the acceptors would pin it, are 0.59 eV for the Mg vacancy (2−), 0.85 eV for the Cd vacancy (2−), 2.07 eV for the Se vacancy (2−), 2.33 eV for the Te vacancy (2−), 4.80 eV for Se on Mg (4−), 2.80 eV for interstitial Se (2−), 4.41 eV for Se on Mg (3−, spin 1/2), 3.05 eV for Se on Mg (2−), 6.16 eV for Cd on Te (4−), 3.34 eV for Cd on Te (2−), 5.03 eV for Cd on Te (3−, spin 1/2), 3.52 eV for Cd on Se (2−), 1.76 eV for the Mg vacancy (−, spin 1/2), 1.87 eV for the Se vacancy (−, spin 1/2), 7.53 eV for Mg on Se (4−), 1.95 eV for the Cd vacancy (−, spin 1/2), 7.86 eV for Mg on Te (4−), 6.08 eV for Mg on Te (3−, spin 1/2), 2.09 eV for the Te vacancy (−, spin 1/2), 4.64 eV for Mg on Te (2−), 4.74 eV for interstitial Te (2−), 4.82 eV for Mg on Se (2−), 2.82 eV for Cd on Se (−, spin 1/2), 2.94 eV for Cd on Te (−, spin 1/2), 3.00 eV for interstitial Se (−, spin 1/2), 3.43 eV for Se on Mg (−, spin 1/2), 4.04 eV for Mg on Se (−, spin 1/2), 4.04 eV for interstitial Te (−, spin 1/2) and 4.15 eV for Mg on Te (−, spin 1/2). Where a defect costs more at a greater charge, by these energies it never takes that charge with the Fermi level in the gap. For a lower form of interstitial Te (2−) there is only a rough estimate from PBEsol, by which it would pin the Fermi level later. Around the Mg vacancy (2−), its 3 nearest Se (at first 2.57 Å away) move about 0.15 Å inwards, and its nearest Te (at first 2.76 Å away) moves about 0.3 Å inwards.", "Se on Mg (4+), Se on Mg (3+), Se on Cd (4+), Se on Cd (3+), Te on Mg (4+), Te on Mg (3+), Te on Cd (4+) and Te on Cd (3+) are left out, since each doesn't hold that charge here, and takes electrons from the valence band or from distant atoms. Mg on Se (3−), Cd on Se (4−) and Cd on Se (3−) are left out, since each doesn't hold that charge here, and gives electrons to the conduction band or to distant atoms. Whether a defect holds a charge was tested only in PBEsol or r²SCAN, so a state that is left out might be held with the Fermi level between r²SCAN's band edge and HSE06's. Both limits lie beyond r²SCAN's own band edges, so such a state could pin the Fermi level sooner. A hole or an electron in a wide orbital that is made of a band's own states is taken to move with that band's edge from r²SCAN to HSE06. The formation energies above include that change, which is 0.29 eV for Mg on Te (4−), 0.14 eV for Mg on Te (3−, spin 1/2) and 0.14 eV for Cd on Te (3−, spin 1/2)."]}, "run_times": {"this_property": ["Our DFT code, r²SCAN single point, 2 runs (8 atoms): 8 s (36 k-points) and 30 s (200 k-points) on 4 vCPUs.", "Our DFT code, r²SCAN single point with band energies (8 atoms, 36 k-points, bands at 106 k-points): 9 s on 16 vCPUs (AMD EPYC).", "Our DFT code, r²SCAN single point with band energies, 2 runs (8 atoms): 8 s (75 k-points, bands at 4 k-points) and 13 s (36 k-points, bands at 5 k-points) on 4 vCPUs.", "Our DFT code, HSE06 single point (8 atoms, 48 k-points): 44 s on 16 vCPUs (AMD EPYC).", "Our DFT code, r²SCAN DFPT Γ-point phonons, permittivity and Born charges with their ground state (8 atoms, 72 k-points, 7×7×7 k-mesh for the density and further k-points of its own for the field's response): 2.6 min on 16 vCPUs (AMD EPYC).", "pydefect, finite-size charge corrections, 169 runs: 2 to 5 s each on 4 vCPUs (AMD EPYC), summing to 8.3 min.", "Its runs, timed or not, include those on the perfect crystal, and any on an element, but not those behind its hull of competing phases."]}}